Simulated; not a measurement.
{"formula": "MgZr2Pd2", "space_group": "P4/mbm", "property": "plasma frequency and Fermi velocity", "method": {"name": "r²SCAN", "program": "The DFT code and BoltzTraP2 26.3.1", "known_error": "In our tests on 28 metals, its plasma frequencies missed the measured ones by 13% in the median and were mostly too high, most of all in the magnets Fe and FeSn, at 1.7 and 2.6 times the measured."}, "notes": ["BoltzTraP2 interpolated the bands from 280 irreducible k-points. The sums over the Fermi surface are at 300 K, without spin–orbit coupling. The plasma frequency is Drude's, unscreened. All electrons are taken to have one mean free path λ, which isn't calculated. Correlations that make electrons heavier are left out."], "structure": {"cell": {"a": 7.61, "c": 3.341}, "sites": [["Mg", "2a", 0, 0, 0], ["Zr", "4h", 0.1689, 0.6689, 0.5], ["Pd", "4g", 0.3703, 0.8703, 0]], "relaxed_in": "r²SCAN", "starting_structure": "a calculated one from the Alexandria database"}, "values": {"plasma_frequency_eV": 3.22, "rms_fermi_velocity_1e5_m_per_s": 3.62, "resistivity_times_mean_free_path_1e-16_ohm_m2": 18.6, "lowest_plasma_frequency_eV": 2.78, "highest_plasma_frequency_eV": 3.97, "resistivity_times_mean_free_path_along_best_axis_1e-16_ohm_m2": 13.5, "resistivity_times_mean_free_path_along_worst_axis_1e-16_ohm_m2": 22.8}, "ground_state": {"method": "r²SCAN", "program": "dft", "energy_above_hull_meV_per_atom": 0, "magnetic_order": "none"}, "notes_on_the_results": {"notes": ["The plasma frequency is 2.78 eV in the ab plane and 3.97 along c, with a root mean square of 3.22. On their own k-mesh, these sums have 0.59 states per eV and atom at the Fermi level.", "The resistivity times λ is 22.8 × 10⁻¹⁶ Ω m² in the ab plane and 13.5 along c, with a harmonic mean of 18.6."]}, "run_times": {"this_property": ["r²SCAN single point with band energies (10 atoms, 216 k-points, bands at 54 k-points): 25 s on 4 vCPUs (Intel Xeon).", "r²SCAN single point with band energies, 4 runs (10 atoms, 216 k-points): from 13 s (bands at 320 k-points) to 20 s (bands at 280 k-points) on 16 vCPUs, summing to 64 s.", "BoltzTraP2, band interpolation and Boltzmann transport, 3 runs (10 atoms, 7 bands): from 4 s (54 irreducible k-points) to 4 s (280 irreducible k-points) on 4 vCPUs (AMD EPYC), summing to 12 s.", "Together these used 20 vCPU-minutes."]}}